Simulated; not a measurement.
{"formula": "ScVC2", "space_group": "P6_3/mmc", "property": "optical response and colour of a metal", "method": {"name": "r²SCAN", "program": "dft", "known_error": "In our tests on 21 metals, its reflectance near 633 nm missed the measured one by 4 percentage points in the median, but by 19 to 28 in copper, TiN and AuAl₂, and in an earlier test by 38 in VN."}, "notes": ["The spectrum is that of independent particles, without local fields or spin–orbit coupling. The free electrons' damping isn't calculated, but taken as 0.1 eV. The transitions between bands are smeared by 0.1 eV, and their lifetimes, which would smooth peaks and dips, are left out.", "A reflectance is a flat surface's at normal incidence, and the colour is that of its mirror reflection in daylight. They and ε are means over polarisations. The film is free-standing and has that mean ε, and the sunlight is AM1.5G. The sphere is far smaller than the wavelength, and a value for a range is a mean over photon energy. The dip is the lowest clear local minimum from 390 to 750 nm, and its place is only rough.", "The lowest plasmon is taken as the first energy at which ε₁ rises through zero with an ε₂ under 2, or under 5 if that zero is sharp. The strongest peak of energy loss can lie far higher. Over 8 eV ε₁ often grazes zero, so the plasmon can be many eV wide, and another zero could have counted. Its energy hasn't been tested against measurement."], "values": {"unscreened_plasma_energy_of_free_electrons_eV": 4.48, "least_unscreened_plasma_energy_over_polarisations_eV": 3.55, "polarisation_of_plasmon_and_onset": "across c", "lowest_plasmon_eV": 11.8, "interband_onset_eV": null, "reflectance_percent": {"450 nm": 37, "550 nm": 37, "633 nm": 41, "650 nm": 42}, "permittivity_at_633_nm": {"ε1": 1.5, "ε2": 10}, "dip_in_reflectance": {"wavelength_nm": 420, "reflectance_percent": 34}, "interband_ε2": {"0.5 eV": 38, "0.75 eV": 33, "1 eV": 22, "1.25 eV": 16, "1.5 eV": 12, "2 eV": 9.8, "3 eV": 9.1, "5 eV": 8.1}, "colour_CIELAB": {"L*": 68, "a*": 2, "b*": 1, "C*": 2}, "sunlight_absorbed_by_an_opaque_piece_percent": 49, "daylight_through_a_10_nm_film_percent": 42, "width_of_hyperbolic_range_eV": 0.0, "absorption_of_a_small_sphere_in_water_um2_per_um3": {"400 to 700 nm": 18, "700 to 1350 nm": 9.0}, "mean_interband_ε2_from_800_to_2500_nm": 23}, "structure": {"cell": {"a": 3.277, "c": 9.119}, "sites": [["Sc", "2a", 0, 0, 0], ["V", "2c", "1/3", "2/3", 0.25], ["C", "4f", "1/3", "2/3", 0.6626]], "relaxed_in": "r²SCAN", "starting_structure": "a calculated one from the Alexandria database"}, "ground_state": {"method": "r²SCAN", "program": "dft", "energy_above_hull_meV_per_atom": 0, "magnetic_order": "none"}, "notes_on_the_results": {"notes": ["The free electrons' plasma energy is 4.48 eV (4.9 across c and 3.5 along c). The plasmon is given for light polarised across c, where the crystal conducts best. That polarisation's ε₁ first rises through zero at 1.49 eV, but with an ε₂ of 12 that is too damped to count as a plasmon. The lowest zero that is sharp, or has little loss, is the plasmon at 11.80 eV.", "Up to 8 eV, the mean ε₂ of the transitions between bands has local peaks of 11 at 4.5 eV and 12 at 6.4 eV. For light polarised across c, the ε₂ of the transitions between bands is already over 1 at 0.3 eV, the lowest energy that is looked at, so no onset is given. A clear window, in which it stays under 1 just above the plasmon, is looked for only where the plasmon lies under 5 eV.", "At 633 nm, by axis, ε is 2.8 + 12i across c and −0.92 + 6.9i along c. Depending on the polarisation, it reflects 41% across c and 39% along c, a contrast of 2 points.", "Between 0.5 and 5 eV, a small sphere of it in water absorbs with its most prominent peak at 3.84 eV, where its cross-section for each volume is 32 μm² per μm³ and ε is 1.5 + 7.8i for the polarisation that absorbs most. By 5 eV that cross-section has risen further, to 51. The sphere's plasmon needs ε₁ near −3.5 and a small ε₂.", "From 6.45 eV to 8 eV, the highest that is looked at, ε₁ is negative for one polarisation and positive for another, and that is the widest of several such stretches. But to count as hyperbolic it has to be larger in size than ε₂ in both, and no such range is 0.05 eV wide. Within that stretch it comes nearest at 7.92 eV, where ε is −2.7 + 5.8i across c and 2.4 + 6.1i along c."]}, "run_times": {"this_property": ["r²SCAN single point with independent-particle optics (8 atoms, 845 k-points, 49 empty bands): 5.9 min on 4 vCPUs (AMD EPYC)."]}}